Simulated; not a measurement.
{"formula": "ScNi2Si2", "space_group": "I4/mmm", "property": "plasma frequency and Fermi velocity", "method": {"name": "r²SCAN", "program": "The DFT code and BoltzTraP2 26.3.1", "known_error": "In our tests on 28 metals, its plasma frequencies missed the measured ones by 13% in the median and were mostly too high, most of all in the magnets Fe and FeSn, at 1.7 and 2.6 times the measured."}, "notes": ["BoltzTraP2 interpolated the bands from 264 irreducible k-points. The sums over the Fermi surface are at 300 K, without spin–orbit coupling. The plasma frequency is Drude's, unscreened. All electrons are taken to have one mean free path λ, which isn't calculated. Correlations that make electrons heavier are left out."], "values": {"plasma_frequency_eV": 5.06, "rms_fermi_velocity_1e5_m_per_s": 4.45, "resistivity_times_mean_free_path_1e-16_ohm_m2": 9.16, "lowest_plasma_frequency_eV": 4.42, "highest_plasma_frequency_eV": 6.16, "resistivity_times_mean_free_path_along_best_axis_1e-16_ohm_m2": 6.61, "resistivity_times_mean_free_path_along_worst_axis_1e-16_ohm_m2": 11.4}, "structure": {"cell": {"a": 3.794, "c": 9.527}, "sites": [["Sc", "2a", 0, 0, 0], ["Ni", "4d", 0, 0.5, 0.25], ["Si", "4e", 0, 0, 0.3782]], "relaxed_in": "r²SCAN", "starting_structure": "a calculated one from the Materials Project"}, "ground_state": {"method": "r²SCAN", "program": "dft", "energy_above_hull_meV_per_atom": 0, "magnetic_order": "none"}, "notes_on_the_results": {"notes": ["The plasma frequency is 4.42 eV in the ab plane and 6.16 along c, with a root mean square of 5.06.", "The resistivity times λ is 11.4 × 10⁻¹⁶ Ω m² in the ab plane and 6.61 along c, with a harmonic mean of 9.16."]}, "run_times": {"this_property": ["r²SCAN single point with band energies, 3 runs (5 atoms, 800 k-points): from 4 s (bands at 108 k-points) to 15 s (bands at 320 k-points) on 4 vCPUs, summing to 25 s.", "BoltzTraP2, band interpolation and Boltzmann transport, 2 runs (5 atoms, 4 bands): 6 s (108 irreducible k-points) and 7 s (264 irreducible k-points) on 4 vCPUs (Intel Xeon).", "Together these used 2.5 vCPU-minutes."]}}